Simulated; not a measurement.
{"material": "amorphous SiO₂/largely crystalline HfO₂ with an oxide layer of 50% Sn and 50% Sr", "family": "dipole layers between amorphous silica and largely crystalline hafnia", "design": {"dopant": "Sr", "codopant": "Sn", "share": 50}, "added_cations_1e14_per_cm2": {"Sn": 3.63, "Sr": 3.63}, "method": "Learned potentials made this structure. NEP89 quenched the two films, and PET-MAD relaxed them, and then, with every mass set to 25 u, melted the middle of the stack at 5000 K, held it at 3200 K for 4.5 ps, cooled it to 1400 K in 9 ps and then to 100 K, and relaxed it. r²SCAN at 500 eV (PAW, Γ point, dipole correction) then relaxed it for up to 12 steps, towards 0.12 eV/Å. Atoms tagged 0 stayed where the potentials put them, and those tagged 2 moved as one body. The undoped stacks' and crystalline oxides' values were calculated beforehand in the DFT code, with the same PAW files. A threshold shift is the vacuum step of a blank, which is the same stack with a layer of HfO₂, less this stack's.", "check_against_measurements": "This method missed its check: for six elements, differences between mean shifts were 0.32 V off, where 0.25 was allowed and predicting no change gives 0.44. That supports a large change's direction, and not its size. The other quantities are unchecked. No measured shift was compared for Sn. Measured with Sr alone, in other stacks: the most negative of five caps of unknown dose (Kirsch et al., Applied Physics Letters, 2008), whose shifts were 0.25 to 0.6 V in size (Sivasubramani et al., VLSI Symposium 2007).", "limits": "There is no silicon channel, gate metal or fixed charge, and the layer was put at the interface by hand. The potentials have no explicit long-range electrostatics. PET-MAD's energies favour large dipoles more than r²SCAN's do, so it probably exaggerates differences between layers. The slab's free faces can set its gap. The melt's height is fixed by an assumed volume for each oxide, which the added thickness mostly repeats.", "note": "This is one small glass. Its step scatters from glass to glass by 0.6 to 1.2 V, depending on the layer, so only the mean of many is a prediction. A state's shares are as the DFT code divides it among the atoms, and another division would give other shares.", "zero_of_the_shifts": "The blank only adds HfO₂ to HfO₂, which should shift nothing, yet its vacuum step lies 0.26 ± 0.05 V from that of the stack with no layer, for an unknown cause. So the zero of these shifts is unsure by about that much, and those from the blank were mostly more negative than the measured ones.", "threshold_shift_of_all_cells_V": {"mean": -0.624, "standard_error": 0.077, "cells": 123, "mean_from_the_stack_with_no_layer": -0.378}, "r2SCAN": {"vacuum_step_hafnia_less_silica_eV": -0.226, "slab_gap_eV": 2.405, "highest_filled_state_shares": {"O": 0.95, "Si": 0.0, "Hf": 0.04, "Sn": 0.0, "Sr": 0.01}, "lowest_empty_state_shares": {"O": 0.6, "Si": 0.01, "Hf": 0.02, "Sn": 0.35, "Sr": 0.01}, "threshold_shift_V": -1.064, "largest_force_left_eV_per_angstrom": 1.041, "dopants": {"Sn": {"effective_coordination_number": 4.58, "oxygen_bond_angstrom": 2.005, "share_of_its_oxygens_on_Si": 0.12, "share_of_its_oxygens_on_Hf": 0.76}, "Sr": {"effective_coordination_number": 5.78, "oxygen_bond_angstrom": 2.531, "share_of_its_oxygens_on_Si": 0.48, "share_of_its_oxygens_on_Hf": 0.61}}, "Si_O_Si_bridges": 44, "oxygens_on_one_Si": 8, "O_O_bonds": 0}, "structure_from_the_learned_potentials": {"cell_angstrom": [10.5, 10.5, 29.0], "elements": "O Si O Si O O O Si Si Si Si O O O O O O O Si O O O O O O O O Si Si O O O Si Si Si Si O O O O O Si O Si Si O O Si O O O Si Si Si O O Si O O O O O O O O O O Si Si O O Si O O O Hf Hf O O O O Hf Hf O O Hf O O O Hf Hf O Hf O O O O O O Hf Hf Hf O Hf Hf O O O O O O O O O Hf Hf Hf O O O O Hf Hf O O O Hf O O Hf O Hf Hf O Hf O O O O Hf O O O O O O Sn O O Sn O Sr O O O O O Sn Sr Sr Sr O Sn O", "tags": "00011100100010000111001100100010110000110000111000011111110011111011111012211122112222122111112111222211121111111112222122222211112121212212222211111111111111111111", "positions_angstrom": [[5.39, 8.342, 5.718], [2.246, 3.444, 5.802], [2.34, 6.485, 7.786], [0.677, 8.811, 11.015], [9.18, 5.455, 10.554], [6.101, 4.028, 20.236], [1.194, 2.421, 5.084], [0.856, 8.887, 6.3], [7.816, 4.777, 9.937], [4.861, 2.137, 6.416], [2.404, 6.354, 6.157], [0.125, 1.775, 7.409], [9.91, 8.937, 9.982], [1.341, 10.381, 5.863], [5.27, 7.155, 8.033], [6.27, 3.005, 6.428], [5.158, 4.375, 8.276], [3.384, 3.584, 10.116], [2.111, 0.949, 10.899], [5.793, 9.95, 12.266], [3.773, 2.955, 5.509], [7.704, 4.504, 8.312], [7.983, 10.228, 16.101], [2.751, 4.435, 12.943], [3.962, 6.274, 5.788], [1.108, 8.76, 7.898], [2.066, 2.056, 12.069], [6.443, 4.4, 7.281], [5.823, 9.786, 6.331], [7.312, 9.922, 5.742], [7.897, 10.367, 10.628], [1.628, 7.661, 5.562], [5.536, 5.46, 11.808], [6.539, 2.741, 11.396], [0.986, 2.712, 8.389], [5.941, 8.342, 8.889], [6.418, 5.698, 6.289], [5.719, 9.681, 7.96], [3.575, 0.214, 10.806], [8.194, 9.862, 13.342], [4.353, 1.982, 7.967], [0.433, 1.247, 5.906], [5.031, 0.62, 5.858], [8.786, 10.09, 6.295], [8.337, 9.203, 14.926], [5.075, 8.543, 10.252], [3.622, 8.753, 12.67], [1.553, 7.498, 8.799], [9.752, 8.802, 6.032], [9.444, 0.815, 5.443], [1.853, 4.984, 5.466], [2.885, 4.592, 11.299], [0.157, 5.25, 9.898], [4.414, 9.438, 11.474], [0.38, 7.858, 12.238], [1.04, 10.334, 11.361], [7.303, 0.027, 12.146], [5.625, 2.315, 10.129], [0.121, 3.906, 9.036], [8.699, 10.322, 7.911], [7.541, 8.237, 9.142], [4.024, 5.768, 11.262], [6.633, 5.71, 10.602], [0.249, 6.572, 9.033], [1.61, 1.695, 9.523], [2.088, 3.343, 7.4], [1.395, 5.15, 10.939], [8.549, 9.524, 9.365], [4.591, 3.077, 9.131], [7.855, 3.365, 10.706], [7.071, 1.616, 12.403], [5.295, 6.881, 6.431], [8.426, 9.631, 18.798], [7.77, 0.565, 23.912], [7.441, 9.315, 22.098], [4.828, 5.82, 19.7], [7.145, 0.5, 17.787], [0.882, 7.548, 20.326], [10.21, 0.57, 23.861], [4.913, 9.322, 21.902], [5.403, 4.323, 15.654], [2.161, 4.202, 18.582], [1.079, 4.065, 22.387], [2.518, 4.064, 23.914], [4.96, 7.57, 23.86], [8.915, 5.815, 23.487], [8.414, 1.903, 18.723], [7.769, 4.065, 23.916], [2.192, 2.315, 22.1], [10.085, 2.425, 19.688], [7.438, 7.749, 18.606], [0.793, 2.684, 18.165], [7.4, 3.928, 18.517], [6.092, 0.595, 20.191], [2.519, 0.564, 23.913], [0.163, 2.893, 14.573], [8.862, 7.416, 19.968], [0.436, 0.548, 20.073], [7.442, 2.317, 22.1], [3.664, 5.815, 23.488], [3.665, 9.314, 23.487], [6.329, 4.067, 22.389], [3.446, 2.685, 17.865], [10.213, 5.92, 19.796], [10.17, 9.149, 19.706], [2.191, 9.315, 22.099], [3.569, 4.05, 20.068], [6.112, 7.591, 20.28], [5.983, 2.444, 18.154], [0.909, 4.15, 20.276], [3.578, 0.535, 19.613], [8.706, 6.953, 17.287], [5.68, 3.872, 12.189], [10.479, 5.917, 14.927], [4.655, 2.284, 19.766], [1.078, 0.565, 22.388], [8.915, 2.316, 23.489], [10.21, 4.071, 23.858], [10.164, 2.322, 21.903], [0.532, 8.825, 17.922], [7.77, 7.565, 23.913], [1.079, 7.566, 22.385], [8.915, 9.315, 23.488], [2.519, 7.564, 23.912], [10.163, 9.324, 21.902], [10.163, 5.824, 21.902], [6.268, 5.996, 15.036], [7.294, 7.938, 14.799], [8.352, 3.91, 16.785], [3.458, 7.597, 17.165], [2.192, 5.814, 22.099], [0.054, 7.359, 16.539], [6.329, 7.565, 22.388], [8.932, 4.286, 19.711], [6.328, 0.565, 22.387], [7.922, 5.049, 14.2], [7.442, 5.814, 22.101], [10.21, 7.57, 23.858], [3.814, 7.778, 19.269], [3.664, 2.314, 23.489], [4.914, 2.321, 21.905], [4.959, 4.069, 23.86], [4.96, 0.567, 23.86], [4.913, 5.824, 21.904], [6.428, 5.812, 18.369], [3.198, 2.018, 15.096], [4.824, 9.439, 19.801], [6.026, 9.263, 18.111], [1.984, 7.244, 15.932], [4.745, 2.612, 16.321], [1.986, 8.126, 10.205], [8.855, 6.934, 12.958], [9.826, 8.6, 15.066], [0.731, 5.708, 18.06], [5.8, 0.985, 16.137], [5.768, 6.328, 13.126], [3.581, 5.601, 18.064], [1.973, 2.834, 13.847], [1.962, 0.515, 17.711], [5.009, 9.553, 14.89], [2.245, 6.992, 13.545], [4.889, 7.208, 15.85], [9.425, 4.309, 15.24], [3.494, 9.49, 16.787]]}, "structure_after_r2SCAN": {"cell_angstrom": [10.5, 10.5, 29.0], "elements": "O Si O Si O O O Si Si Si Si O O O O O O O Si O O O O O O O O Si Si O O O Si Si Si Si O O O O O Si O Si Si O O Si O O O Si Si Si O O Si O O O O O O O O O O Si Si O O Si O O O Hf Hf O O O O Hf Hf O O Hf O O O Hf Hf O Hf O O O O O O Hf Hf Hf O Hf Hf O O O O O O O O O Hf Hf Hf O O O O Hf Hf O O O Hf O O Hf O Hf Hf O Hf O O O O Hf O O O O O O Sn O O Sn O Sr O O O O O Sn Sr Sr Sr O Sn O", "tags": "00011100100010000111001100100010110000110000111000011111110011111011111012211122112222122111112111222211121111111112222122222211112121212212222211111111111111111111", "positions_angstrom": [[5.39, 8.342, 5.718], [2.246, 3.444, 5.802], [2.34, 6.485, 7.786], [0.648, 8.826, 10.999], [9.196, 5.489, 10.503], [6.301, 4.382, 19.498], [1.194, 2.421, 5.084], [0.856, 8.887, 6.3], [7.82, 4.827, 9.922], [4.861, 2.137, 6.416], [2.404, 6.354, 6.157], [0.125, 1.775, 7.409], [9.841, 8.966, 10.009], [1.341, 10.381, 5.863], [5.27, 7.155, 8.033], [6.27, 3.005, 6.428], [5.158, 4.375, 8.276], [3.33, 3.617, 9.998], [2.123, 0.889, 10.79], [5.634, 10.183, 12.068], [3.773, 2.955, 5.509], [7.704, 4.504, 8.312], [8.245, 10.724, 15.619], [2.778, 4.387, 12.778], [3.962, 6.274, 5.788], [1.108, 8.76, 7.898], [2.358, 1.916, 11.987], [6.443, 4.4, 7.281], [5.823, 9.786, 6.331], [7.312, 9.922, 5.742], [7.798, 10.485, 10.49], [1.628, 7.661, 5.562], [5.573, 5.618, 11.814], [6.519, 2.855, 11.407], [0.986, 2.712, 8.389], [5.941, 8.342, 8.889], [6.418, 5.698, 6.289], [5.719, 9.681, 7.96], [3.514, 0.116, 10.457], [7.997, 9.765, 13.058], [4.353, 1.982, 7.967], [0.433, 1.247, 5.906], [5.031, 0.62, 5.858], [8.786, 10.09, 6.295], [8.27, 9.391, 14.718], [5.092, 8.484, 10.244], [3.536, 8.865, 12.516], [1.553, 7.498, 8.799], [9.752, 8.802, 6.032], [9.444, 0.815, 5.443], [1.853, 4.984, 5.466], [2.93, 4.643, 11.177], [0.168, 5.28, 9.85], [4.345, 9.482, 11.314], [0.308, 7.817, 12.149], [1.013, 10.348, 11.329], [7.168, 0.151, 11.987], [5.583, 2.369, 10.174], [0.121, 3.906, 9.036], [8.699, 10.322, 7.911], [7.54, 8.244, 9.149], [4.062, 5.816, 11.178], [6.679, 5.816, 10.575], [0.221, 6.598, 8.967], [1.566, 1.691, 9.494], [2.088, 3.343, 7.4], [1.448, 5.245, 10.836], [8.515, 9.562, 9.344], [4.586, 3.084, 9.118], [7.839, 3.421, 10.686], [7.07, 1.715, 12.39], [5.295, 6.881, 6.431], [8.592, 9.91, 18.147], [7.956, 0.869, 23.182], [7.628, 9.619, 21.369], [5.042, 6.058, 19.045], [7.24, 0.794, 17.29], [1.047, 7.874, 19.599], [10.396, 0.874, 23.131], [5.099, 9.625, 21.172], [5.269, 4.453, 15.042], [2.337, 4.48, 17.976], [1.265, 4.368, 21.658], [2.705, 4.367, 23.184], [5.146, 7.873, 23.131], [9.101, 6.119, 22.758], [8.541, 2.248, 18.074], [7.956, 4.368, 23.186], [2.378, 2.618, 21.37], [10.25, 2.777, 18.998], [7.648, 8.022, 18.067], [0.876, 3.077, 17.402], [7.57, 4.186, 17.848], [6.201, 0.872, 19.393], [2.706, 0.868, 23.184], [-0.103, 2.992, 13.776], [9.015, 7.833, 19.514], [0.598, 0.89, 19.324], [7.628, 2.62, 21.37], [3.85, 6.118, 22.759], [3.851, 9.617, 22.757], [6.515, 4.37, 21.659], [3.554, 2.893, 17.347], [10.334, 6.318, 19.016], [10.325, 9.472, 19.062], [2.378, 9.619, 21.369], [3.73, 4.336, 19.48], [6.358, 7.685, 19.549], [6.09, 2.74, 17.496], [1.048, 4.45, 19.554], [3.611, 0.877, 19.124], [9.203, 6.857, 17.243], [5.713, 4.022, 12.176], [10.858, 5.863, 14.709], [4.759, 2.564, 19.122], [1.264, 0.869, 21.658], [9.102, 2.619, 22.759], [10.396, 4.374, 23.128], [10.35, 2.626, 21.174], [0.68, 9.118, 17.272], [7.956, 7.868, 23.183], [1.266, 7.869, 21.656], [9.101, 9.618, 22.758], [2.705, 7.867, 23.182], [10.35, 9.628, 21.172], [10.349, 6.128, 21.172], [6.276, 6.15, 15.117], [7.154, 8.23, 15.088], [8.116, 4.148, 15.945], [3.242, 7.666, 16.838], [2.378, 6.117, 21.369], [0.191, 7.556, 15.992], [6.515, 7.869, 21.658], [9.12, 4.606, 18.978], [6.515, 0.868, 21.657], [7.989, 5.576, 13.736], [7.628, 6.118, 21.372], [10.397, 7.874, 23.128], [3.937, 7.881, 18.884], [3.851, 2.618, 22.76], [5.1, 2.624, 21.175], [5.146, 4.373, 23.13], [5.146, 0.87, 23.13], [5.099, 6.127, 21.174], [6.579, 6.09, 17.374], [3.029, 2.021, 14.89], [4.771, 9.738, 18.977], [6.231, 9.469, 17.544], [2.008, 7.922, 15.254], [4.798, 2.732, 15.776], [1.964, 8.135, 10.197], [8.464, 7.395, 12.36], [9.675, 8.625, 14.637], [1.28, 6.214, 17.463], [5.769, 1.061, 15.644], [5.79, 6.588, 13.042], [3.862, 5.747, 17.418], [1.852, 2.839, 13.601], [2.021, 0.814, 17.104], [4.865, 9.556, 14.67], [2.337, 6.92, 13.191], [4.645, 7.282, 15.458], [9.426, 4.551, 14.589], [3.724, 9.602, 16.958]]}, "run_times": ["melt and quench of 2 cells with the learned potential PET-MAD, 64 runs (164 atoms): 2,154 to 6,388 s each on 4 vCPUs (AMD EPYC, Intel Xeon).", "r²SCAN relaxation, 127 runs (164 atoms): 113 to 1,072 s each on 16 vCPUs (AMD EPYC, Intel Xeon).", "HSE06 single point, 3 runs (164 atoms): 432 to 1,224 s each on 16 vCPUs (AMD EPYC, Intel Xeon)."]}